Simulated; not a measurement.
{"formula": "Y2Co2In", "space_group": "Cmmm", "property": "magnetic ground state among collinear orders", "method": {"name": "r²SCAN", "program": "dft", "known_error": "On metals of V to Ni other than oxides and halides in our tests, it told rightly whether a magnet has a net moment or is an antiferromagnet in 82 of 96, made strong magnets' net moments 14% too large on average, and gave moments to 13 of 22 that have no magnetic order. Its competing phases and elements may have used any of our builds. Put on one zero, their energies agreed within 0.13 meV per atom in nine of ten, but about one magnetic run in fifty ended in another state."}, "notes": ["The moments are spins alone, and a site's is that within a sphere whose radius is about 0.4 of its atom's shortest bond.", "r²SCAN puts the magnetic metals Cr, Fe and Co too low in energy beside many of their compounds, so one that has been made can seem unstable, most of all where that element is among its competing phases.", "Plain r²SCAN's moments in the antiferromagnetic metals that we tested were about right where the measured ones are large, but 1 to 2 μB too high where those are about 2 μB or less. Plain r²SCAN also gives moments, small or large, to many metals that have no magnetic order."], "caution": "Some of these results are doubtful; see the notes after them.", "structure": {"cell": {"a": 3.805, "b": 13.941, "c": 3.968}, "sites": [["Y", "4i", 0, 0.1363, 0], ["Co", "4j", 0, 0.2909, 0.5], ["In", "2c", 0.5, 0, 0.5]], "relaxed_in": "r²SCAN", "starting_structure": "a calculated one, made by putting other elements into a structure from the Materials Project or the Crystallography Open Database and relaxing it with the learned potential PET-OMat"}, "values": {"magnetic_order": "antiferromagnetic", "kind_of_order_is_decided_in_this_method": true, "net_moment_μB_per_formula_unit": 0.0, "site_moments_μB": {"Co": [1.55, -1.55]}, "list_of_orders": [{"order": "the ground state's order (spins opposed in none of the Co–Co pairs at 2.23 Å, all at 3.92 Å and none at 5.86 Å)", "energy_meV_per_magnetic_atom": -32}, {"order": "spins opposed in none of the Co–Co pairs at 2.23 Å, half at 3.92 Å and none at 5.86 Å", "energy_meV_per_magnetic_atom": -19.3}, {"order": "spins opposed in none of the Co–Co pairs at 2.23 Å, all at 3.92 Å and all at 5.86 Å", "energy_meV_per_magnetic_atom": -18.0}, {"order": "parallel spins", "energy_meV_per_magnetic_atom": 0}, {"order": "spins opposed in all of the Co–Co pairs at 2.23 Å, none at 3.92 Å and none at 5.86 Å (1.1 μB on Co)", "energy_meV_per_magnetic_atom": 206}]}, "ground_state": {"method": "r²SCAN", "program": "dft", "energy_above_hull_meV_per_atom": 13}, "notes_on_the_results": {"notes": ["By their coarse meshes of k-points, the list's energies can be several meV off.", "Spins are parallel out to 3.80 Å, and opposed in all of the Co–Co pairs at 3.97 Å and in all at 4.55 Å. The spins form alternating (001) layers, 4.0 Å apart.", "This is the lowest state found from 14 collinear starts. The list's distances and energies, per Co, are from rougher runs with fewer k-points, on the structure relaxed from parallel spins. With the two compared states relaxed and with the full k-points, this state lies 35 meV per Co below parallel spins. The list leaves out further states, from +18.2 up."]}}